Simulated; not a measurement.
{"formula": "SrV2O(PO4)2", "space_group": "Pnma", "property": "phonon spectrum", "method": {"name": "harmonic phonons by finite displacements in r²SCAN+U", "program": "The DFT code for the forces and phonopy 4.13 for the interpolation, with our own scripts for the force constants and sums", "known_error": "In our tests of r²SCAN on magnetic insulators, mostly with a U, the highest optical frequency at Γ, without any longitudinal shift, was typically 1% from the measured one and at worst 35% (17 crystals), and the entropy, which lacks the spins' part, up to 22% too low (4)."}, "notes": ["The force constants are from frozen waves at 8 distinct wavevectors, on a superlattice that is at least 13 Å across.", "The LO–TO splitting is from Born charges and ε∞ found by perturbation theory with PBEsol+U, on the crystal as relaxed in PBEsol+U, with a U of 2.4 eV on V, so the longitudinal modes and the highest frequency are less sure than the rest.", "The optical frequencies at Γ are without the shift of the longitudinal modes.", "The sums over the modes are given whether or not the crystal survives to each temperature, and leave out anharmonicity, thermal expansion and the spins' part.", "An instability between the calculated wavevectors could be missed, as could a weak one to a uniform strain.", "The Debye temperature is that of a Debye spectrum with the same mean frequency, and can lie far from the usual one, which rests on the sound waves.", "The dispersion's lines are in the reciprocal axes of the conventional cell, and run from Γ up to the wave that doubles the primitive cell. A point with * is interpolated, which is least sure for the lowest branches, and can make a real mode imaginary. At ζ = 0 the longitudinal modes have their shift for that direction. Only the lowest and the highest modes are listed, and … stands for the rest.", "Wavevectors q are in the reciprocal axes of the conventional cell.", "The remaining notes are on the crystal's structure and ground state.", "In our tests on oxides, the gap in r²SCAN with a U missed measured ones by 0.5 eV on average, and was about as often too wide as too narrow.", "r²SCAN+U can choose the wrong magnetic order, or give one to a crystal that really has none."], "caution": "The crystal's structure or ground state is in some doubt; see the notes after the results.", "values": {"has_imaginary_modes": false, "highest_frequency_cm-1": 1243, "optical_frequencies_at_gamma_cm-1": [43, 43, 55, 67, 68, 71, 87, 88, 96, 97, 99, 103, 109, 110, 114, 116, 120, 122, 125, 126, 128, 133, 140, 143, 146, 154, 154, 154, 158, 163, 166, 172, 174, 178, 187, 189, 190, 193, 200, 211, 218, 223, 224, 227, 228, 229, 233, 233, 234, 236, 239, 256, 259, 260, 261, 264, 265, 266, 268, 286, 289, 291, 292, 299, 307, 319, 325, 328, 335, 335, 336, 337, 342, 352, 356, 358, 361, 366, 369, 370, 379, 379, 379, 382, 383, 383, 385, 391, 395, 395, 412, 413, 414, 414, 416, 442, 444, 445, 445, 454, 460, 512, 518, 520, 520, 543, 556, 562, 563, 574, 579, 579, 582, 586, 590, 591, 593, 598, 599, 601, 603, 613, 617, 621, 638, 638, 639, 645, 645, 652, 656, 656, 658, 970, 971, 972, 972, 979, 980, 1003, 1005, 1005, 1005, 1014, 1015, 1030, 1031, 1033, 1035, 1036, 1037, 1040, 1042, 1043, 1046, 1049, 1050, 1064, 1068, 1100, 1124, 1131, 1150, 1180, 1214], "highest_longitudinal_frequency_at_gamma_cm-1": 1243, "frequencies_at_zone_boundary_cm-1": {"q = (1/2, 0, 0)": [24, 24, 42, 42, 43, 43, 73, 73, 90, 90, 91, 91, 98, 98, 105, 105, 113, 113, 113, 113, 122, 122, 130, 130, 134, 134, 145, 145, 148, 148, 155, 155, 157, 157, 167, 167, 190, 190, 198, 198, 202, 202, 206, 206, 211, 211, 229, 229, 234, 234, 235, 235, 247, 247, 248, 248, 264, 264, 266, 266, 283, 283, 288, 288, 293, 293, 297, 297, 321, 321, 330, 330, 336, 336, 346, 346, 347, 347, 358, 358, 368, 368, 370, 370, 378, 378, 384, 384, 385, 385, 393, 393, 412, 412, 415, 415, 439, 439, 444, 444, 448, 448, 458, 458, 515, 515, 521, 521, 550, 550, 563, 563, 579, 579, 579, 579, 588, 588, 592, 592, 600, 600, 608, 608, 615, 615, 632, 632, 644, 644, 650, 650, 655, 655, 659, 659, 971, 971, 973, 973, 980, 980, 1004, 1004, 1005, 1005, 1015, 1015, 1032, 1032, 1032, 1032, 1038, 1038, 1042, 1042, 1043, 1043, 1048, 1048, 1082, 1082, 1126, 1126, 1142, 1142, 1216, 1216], "q = (0, 1/2, 0)": [40, 40, 48, 48, 81, 81, 85, 85, 92, 92, 102, 102, 109, 109, 117, 117, 123, 123, 133, 133, 146, 146, 146, 146, 148, 148, 148, 148, 164, 164, 167, 167, 167, 167, 179, 179, 189, 189, 190, 190, 195, 195, 213, 213, 224, 224, 233, 233, 243, 243, 249, 249, 258, 258, 263, 263, 274, 274, 280, 280, 290, 290, 295, 295, 300, 300, 304, 304, 314, 314, 319, 319, 326, 326, 338, 338, 341, 341, 343, 343, 362, 362, 366, 366, 369, 369, 372, 372, 377, 377, 378, 378, 417, 417, 418, 418, 440, 440, 444, 444, 447, 447, 450, 450, 511, 511, 516, 516, 547, 547, 555, 555, 581, 581, 582, 582, 591, 591, 593, 593, 603, 603, 613, 613, 616, 616, 633, 633, 637, 637, 646, 646, 655, 655, 661, 661, 971, 971, 971, 971, 987, 987, 989, 989, 1018, 1018, 1020, 1020, 1025, 1025, 1028, 1028, 1038, 1038, 1040, 1040, 1059, 1059, 1069, 1069, 1097, 1097, 1100, 1100, 1162, 1162, 1178, 1178], "q = (1/2, 1/2, 0)": [47, 47, 47, 47, 75, 75, 75, 75, 98, 98, 98, 98, 110, 110, 110, 110, 130, 130, 130, 130, 146, 146, 146, 146, 152, 152, 152, 152, 162, 162, 162, 162, 174, 174, 174, 174, 196, 196, 196, 196, 209, 209, 209, 209, 220, 220, 220, 220, 247, 247, 247, 247, 253, 253, 253, 253, 280, 280, 280, 280, 291, 291, 291, 291, 305, 305, 305, 305, 315, 315, 315, 315, 335, 335, 335, 335, 342, 342, 342, 342, 365, 365, 365, 365, 370, 370, 370, 370, 378, 378, 378, 378, 417, 417, 417, 417, 443, 443, 443, 443, 447, 447, 447, 447, 514, 514, 514, 514, 551, 551, 551, 551, 582, 582, 582, 582, 591, 591, 591, 591, 610, 610, 610, 610, 622, 622, 622, 622, 643, 643, 643, 643, 658, 658, 658, 658, 971, 971, 971, 971, 988, 988, 988, 988, 1020, 1020, 1020, 1020, 1026, 1026, 1026, 1026, 1039, 1039, 1039, 1039, 1061, 1061, 1061, 1061, 1101, 1101, 1101, 1101, 1171, 1171, 1171, 1171], "q = (0, 0, 1/2)": [53, 53, 59, 59, 76, 76, 84, 84, 90, 90, 100, 100, 101, 101, 105, 105, 110, 110, 116, 116, 118, 118, 133, 133, 144, 144, 148, 148, 150, 150, 159, 159, 170, 170, 171, 171, 178, 178, 185, 185, 206, 206, 209, 209, 218, 218, 222, 222, 230, 230, 236, 236, 240, 240, 245, 245, 262, 262, 271, 271, 274, 274, 288, 288, 294, 294, 308, 308, 318, 318, 331, 331, 338, 338, 347, 347, 359, 359, 361, 361, 370, 370, 373, 373, 374, 374, 382, 382, 383, 383, 391, 391, 394, 394, 405, 405, 431, 431, 437, 437, 445, 445, 456, 456, 515, 515, 523, 523, 556, 556, 566, 566, 570, 570, 585, 585, 585, 585, 587, 587, 600, 600, 608, 608, 614, 614, 628, 628, 640, 640, 649, 649, 652, 652, 678, 678, 970, 970, 972, 972, 990, 990, 1002, 1002, 1005, 1005, 1030, 1030, 1033, 1033, 1035, 1035, 1040, 1040, 1043, 1043, 1046, 1046, 1061, 1061, 1066, 1066, 1104, 1104, 1135, 1135, 1219, 1219], "q = (1/2, 0, 1/2)": [61, 61, 63, 63, 71, 71, 88, 88, 91, 91, 92, 92, 98, 98, 112, 112, 115, 115, 115, 115, 118, 118, 138, 138, 142, 142, 144, 144, 146, 146, 158, 158, 160, 160, 168, 168, 186, 186, 193, 193, 204, 204, 205, 205, 213, 213, 231, 231, 233, 233, 236, 236, 236, 236, 246, 246, 263, 263, 264, 264, 270, 270, 290, 290, 299, 299, 308, 308, 324, 324, 335, 335, 339, 339, 347, 347, 356, 356, 359, 359, 364, 364, 368, 368, 379, 379, 381, 381, 381, 381, 393, 393, 397, 397, 405, 405, 432, 432, 437, 437, 446, 446, 454, 454, 517, 517, 521, 521, 555, 555, 570, 570, 572, 572, 582, 582, 585, 585, 587, 587, 600, 600, 614, 614, 615, 615, 619, 619, 640, 640, 650, 650, 651, 651, 678, 678, 970, 970, 971, 971, 991, 991, 1000, 1000, 1005, 1005, 1030, 1030, 1033, 1033, 1034, 1034, 1044, 1044, 1045, 1045, 1045, 1045, 1047, 1047, 1078, 1078, 1103, 1103, 1134, 1134, 1219, 1219], "q = (0, 1/2, 1/2)": [71, 71, 79, 79, 89, 89, 91, 91, 100, 100, 103, 103, 109, 109, 121, 121, 129, 129, 134, 134, 142, 142, 146, 146, 155, 155, 160, 160, 166, 166, 169, 169, 169, 169, 176, 176, 185, 185, 187, 187, 191, 191, 208, 208, 225, 225, 228, 228, 240, 240, 245, 245, 253, 253, 262, 262, 272, 272, 275, 275, 289, 289, 295, 295, 300, 300, 312, 312, 318, 318, 324, 324, 336, 336, 338, 338, 342, 342, 344, 344, 360, 360, 363, 363, 370, 370, 374, 374, 378, 378, 379, 379, 401, 401, 404, 404, 443, 443, 444, 444, 448, 448, 453, 453, 513, 513, 515, 515, 555, 555, 560, 560, 565, 565, 573, 573, 589, 589, 593, 593, 613, 613, 613, 613, 616, 616, 629, 629, 647, 647, 650, 650, 654, 654, 661, 661, 970, 970, 970, 970, 988, 988, 989, 989, 1017, 1017, 1021, 1021, 1026, 1026, 1030, 1030, 1042, 1042, 1048, 1048, 1064, 1064, 1077, 1077, 1085, 1085, 1089, 1089, 1169, 1169, 1174, 1174], "q = (1/2, 1/2, 1/2)": [82, 82, 82, 82, 84, 84, 84, 84, 96, 96, 96, 96, 113, 113, 113, 113, 132, 132, 132, 132, 145, 145, 145, 145, 161, 161, 161, 161, 166, 166, 166, 166, 177, 177, 177, 177, 185, 185, 185, 185, 207, 207, 207, 207, 226, 226, 226, 226, 236, 236, 236, 236, 250, 250, 250, 250, 275, 275, 275, 275, 296, 296, 296, 296, 307, 307, 307, 307, 322, 322, 322, 322, 335, 335, 335, 335, 343, 343, 343, 343, 362, 362, 362, 362, 373, 373, 373, 373, 376, 376, 376, 376, 403, 403, 403, 403, 444, 444, 444, 444, 450, 450, 450, 450, 514, 514, 514, 514, 557, 557, 557, 557, 570, 570, 570, 570, 591, 591, 591, 591, 610, 610, 610, 610, 624, 624, 624, 624, 649, 649, 649, 649, 658, 658, 658, 658, 970, 970, 970, 970, 989, 989, 989, 989, 1019, 1019, 1019, 1019, 1028, 1028, 1028, 1028, 1047, 1047, 1047, 1047, 1064, 1064, 1064, 1064, 1092, 1092, 1092, 1092, 1171, 1171, 1171, 1171]}, "dispersion_cm-1": {"(ζ, 0, 0)": {"ζ = 0": [0, 0, 0, 43, 43, 55, 67, 68, 71, 87, 88, 96, 97, 99, 103, 109, 110, "…", 1124, 1131, 1150, 1214, 1214], "ζ = 1/4*": [13, 23, 36, 36, 42, 60, 61, 66, 75, 91, 92, 93, 97, 99, 107, 108, "…", 1125, 1134, 1148, 1215, 1215], "ζ = 1/2": [24, 24, 42, 42, 43, 43, 73, 73, 90, 90, 91, 91, 97, 97, 105, 105, 113, 113, 113, 113, 122, 122, 130, 130, 134, 134, 145, 145, 148, 148, "…", 1048, 1048, 1082, 1082, 1126, 1126, 1142, 1142, 1216, 1216]}, "(0, ζ, 0)": {"ζ = 0": [0, 0, 0, 43, 43, 55, 67, 68, 71, 87, 88, 96, 97, 99, 103, 109, 114, "…", 1124, 1131, 1150, 1180, 1214], "ζ = 1/4*": [35, 39, 43, 50, 58, 64, 74, 85, 90, 92, 95, 100, 108, 111, 116, "…", 1117, 1144, 1156, 1175, 1201], "ζ = 1/2": [40, 40, 48, 48, 81, 81, 85, 85, 92, 92, 102, 102, 109, 109, 117, 117, 123, 123, 133, 133, 146, 146, 146, 146, 148, 148, 148, 148, 164, 164, "…", 1069, 1069, 1097, 1097, 1100, 1100, 1162, 1162, 1178, 1178]}, "(0, 0, ζ)": {"ζ = 0": [0, 0, 0, 43, 43, 57, 67, 68, 71, 87, 88, 96, 99, 103, 103, 109, 110, "…", 1124, 1131, 1150, 1180, 1243], "ζ = 1/4*": [30, 32, 51, 56, 64, 71, 72, 81, 84, 88, 88, 94, 98, 103, 104, "…", 1117, 1133, 1139, 1197, 1235], "ζ = 1/2": [53, 53, 59, 59, 76, 76, 84, 84, 90, 90, 100, 100, 101, 101, 105, 105, 110, 110, 116, 116, 118, 118, 133, 133, 144, 144, 148, 148, 150, 150, "…", 1061, 1061, 1066, 1066, 1104, 1104, 1135, 1135, 1219, 1219]}}, "density_of_states": {"bin_width_cm-1": 100, "percent_of_modes": [7, 17, 15, 16, 7, 10, 9, 0, 0, 4, 11, 3, 1]}, "mean_frequency_cm-1": 467, "mean_frequency_by_element_cm-1": {"Sr": 134, "V": 294, "P": 649, "O": 502}, "debye_temperature_of_the_mean_frequency_K": 896, "widest_gap_cm-1": 286, "branch_groups": [{"branches": 104, "range_cm-1": [0, 486], "kinetic_energy_percent": {"O": 59, "V": 22, "Sr": 11}}, {"branches": 4, "range_cm-1": [511, 524], "kinetic_energy_percent": {"O": 86, "P": 12}}, {"branches": 28, "range_cm-1": [543, 683], "kinetic_energy_percent": {"O": 76, "P": 19}}, {"branches": 32, "range_cm-1": [969, 1243], "kinetic_energy_percent": {"O": 70, "P": 30}}], "zero_point_energy_meV_per_atom": 86.9, "vibrational_free_energy_meV_per_atom": {"50 K": 87, "100 K": 85, "200 K": 77, "298 K": 63, "600 K": -14, "1000 K": -167}, "vibrational_entropy_J_per_K_mol_atoms": {"50 K": 1.2, "100 K": 4.3, "200 K": 11.1, "298 K": 17.1, "600 K": 30.7, "1000 K": 42.4}, "isochoric_heat_capacity_J_per_K_mol_atoms": {"50 K": 2.6, "100 K": 6.8, "200 K": 13.0, "298 K": 16.8, "600 K": 21.8, "1000 K": 23.7}, "isochoric_specific_heat_at_298_K_J_per_g_K": 0.593, "mean_on_site_force_constant_N_per_m": {"Sr": 125, "V": 314, "P": 1020, "O": 334}, "rms_displacement_along_one_axis_at_298_K_Å": {"Sr": 0.098, "V": 0.069, "P": 0.076, "O": 0.103}, "rms_displacement_along_one_axis_at_0_K_Å": {"Sr": 0.043, "V": 0.038, "P": 0.04, "O": 0.06}, "rms_displacement_by_axis_at_298_K_Å": {"Sr": {"a": 0.085, "b": 0.078, "c": 0.125}, "V": {"a": 0.066, "b": 0.063, "c": 0.076}, "P": {"a": 0.071, "b": 0.064, "c": 0.09}, "O": {"a": 0.097, "b": 0.094, "c": 0.116}}}, "structure": {"cell": {"a": 14.227, "b": 6.569, "c": 7.538}, "sites": [["Sr", "4c", 0.2189, 0.25, 0.1227], ["V", "4a", 0, 0, 0], ["V", "4c", 0.1169, 0.25, 0.6551], ["P", "4c", 0.3099, 0.25, 0.6111], ["P", "4c", 0.4386, 0.25, 0.1461], ["O", "4c", 0.0126, 0.25, 0.4975], ["O", "4c", 0.0551, 0.25, 0.8759], ["O", "4c", 0.2339, 0.25, 0.4656], ["O", "4c", 0.2508, 0.25, 0.7822], ["O", "4c", 0.4902, 0.25, 0.3283], ["O", "8d", 0.1262, 0.5638, 0.6393], ["O", "8d", 0.1264, 0.5611, 0.1014]], "relaxed_in": "r²SCAN+U (U = 1 eV on V)", "starting_structure": "a measured one from the Crystallography Open Database"}, "ground_state": {"method": "r²SCAN+U", "program": "dft", "energy_above_hull_meV_per_atom": 0, "magnetic_order": "ferromagnetic", "kind_of_order_is_decided_in_this_method": false}, "notes_on_the_results": {"notes": ["The zone's boundary is listed only where a wave doubles the cell. The softest mode there has 42% of its kinetic energy on O, 22% on Sr, 20% on V and 16% on P, and moves the atoms mostly along c. O moves furthest.", "The forces are those of its calculated ferromagnetic order at 0 K.", "The remaining notes are on the crystal's structure and ground state.", "The magnetic order is undecided, since the lowest states are too close to rank with confidence."]}, "run_times": {"this_property": ["r²SCAN+U single point, 218 runs (spin-polarised): from 1.7 min (56 atoms, 96 k-points) to 23 min (112 atoms, 48 k-points) on 16 vCPUs, summing to 33 h.", "PBEsol+U single point, 4 runs (56 atoms, spin-polarised): from 20 s (18 k-points) to 53 s (64 k-points) on 16 vCPUs (AMD EPYC), summing to 2.4 min.", "PBEsol+U search for the lowest filling of the orbitals (56 atoms, 4 k-points, spin-polarised, light settings): 5.7 min on 4 vCPUs (AMD EPYC).", "PBEsol+U relaxation (56 atoms, 24 k-points, spin-polarised, 6 steps): 53 s on 16 vCPUs (AMD EPYC).", "PBEsol+U single point with band energies, 2 runs (56 atoms, 60 k-points, spin-polarised): 50 s (bands at 12 k-points) and 87 s (bands at 72 k-points) on 16 vCPUs (AMD EPYC).", "PBEsol+U DFPT permittivity and Born charges with their ground state (56 atoms, 32 k-points, further k-points of its own for the field's response, spin-polarised): 14 min on 16 vCPUs (AMD EPYC).", "phonopy, phonon spectrum and thermal properties from given force constants (56 atoms): 12 s on 4 vCPUs (AMD EPYC).", "phonopy, phonon density of states from given force constants (56 atoms): 4 s on 4 vCPUs (AMD EPYC).", "phonopy, phonon dispersion from given force constants (56 atoms): 3 s on 4 vCPUs (AMD EPYC).", "Together these used 528 vCPU-hours."]}}